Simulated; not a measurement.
{"formula": "KLi2AsS4", "space_group": "I-42m", "property": "effective masses", "method": {"name": "r²SCAN without spin–orbit coupling or phonons, as the bare bands' conductivity masses, averaged over each edge's carriers at 300 K", "program": "The DFT code and BoltzTraP2 26.3.1", "known_error": "In our tests against HSE06 with spin–orbit coupling, r²SCAN's mean masses were 8% off for the electrons of 12 semiconductors and 13% off for the holes of nine, which were mostly too light."}, "notes": ["A carrier's mass is the harmonic mean over directions.", "The distance to the next band is the least at one k-point, among the states within 0.1 eV of the edge.", "Coordinates of k are in the reciprocal axes of the conventional cell.", "The remaining notes are on the crystal's structure and ground state.", "The gap in r²SCAN is typically 20 to 30% too narrow, by our tests."], "structure": {"cell": {"a": 6.59, "c": 8.262}, "sites": [["K", "2a", 0, 0, 0], ["Li", "4d", 0, 0.5, 0.25], ["As", "2b", 0, 0, 0.5], ["S", "8i", 0.1909, 0.1909, 0.3487]], "relaxed_in": "r²SCAN", "starting_structure": "a calculated one from the Alexandria database"}, "values": {"electron_mass_mₑ": 0.64, "electron_masses_by_direction_mₑ": {"in the ab plane": 0.7, "along c": 0.55}, "electron_density_of_states_mass_mₑ": 0.63, "effective_density_of_conduction_states_at_300_K_per_cm3": 1.3e+19, "conduction_bottom_at": "zone-boundary point k = (0, 0, 1)", "distance_to_the_next_conduction_band_eV": 2.17, "hole_mass_mₑ": 2.3, "hole_masses_by_direction_mₑ": {"in the ab plane": 2.5, "along c": 2.1}, "hole_density_of_states_mass_mₑ": 3.9, "effective_density_of_valence_states_at_300_K_per_cm3": 2e+20, "valence_top_at": "zone-boundary point k = (0, 0, 1)", "distance_to_the_next_valence_band_eV": 0.02}, "ground_state": {"method": "r²SCAN", "program": "dft", "energy_above_hull_meV_per_atom": 0, "magnetic_order": "none"}, "run_times": {"this_property": ["r²SCAN single point with band energies, 5 runs (8 atoms, 75 k-points): from 4 s (bands at 9 k-points) to 12 s (bands at 132 k-points) on 4 vCPUs (AMD EPYC), summing to 35 s.", "r²SCAN single point with band energies, 2 runs (8 atoms, 75 k-points, bands at 320 k-points): 10 s each on 16 vCPUs (AMD EPYC).", "BoltzTraP2, band interpolation and Boltzmann transport (8 atoms, 4 bands, 299 irreducible k-points): 10 s on 4 vCPUs (Intel Xeon).", "Together these used 8.3 vCPU-minutes."]}}